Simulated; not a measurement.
{"formula": "BaTiO3", "space_group": "P4mm", "property": "relaxed structure and ground state", "method": {"name": "vdW-DF2", "program": "VASP 6.6.1", "in_general": "The crystal is relaxed with density functional theory in VASP, a plane-wave PAW code, using vdW-DF2, a nonlocal van der Waals functional, with spin. DFT starts from a learned potential's guess (PET-MAD or PET-OMat) where that lies near the starting structure, and from the starting structure too where the guess goes far. A few collinear magnetic orders are tried wherever a moment survives, and the relaxation keeps the starting symmetry unless such an order lowers it. All this is at 0 K, for perfectly ordered crystals, without zero-point energy, spin–orbit coupling or a Hubbard U. VASP gives the energies, forces and stresses, and our own optimiser moves the atoms and the cell, with the stress corrected for the finite cutoff."}, "values": {"volume_Å3_per_atom": 14.19, "density_g_per_cm3": 5.46, "formation_energy_eV_per_atom": -3.444, "band_gap_eV": 1.76, "least_direct_gap_eV": 2.35, "magnetic_order": "none"}, "structure": {"cell": {"a": 4.036, "c": 4.356}, "sites": [["Ba", "1a", 0, 0, 0], ["Ti", "1b", 0.5, 0.5, 0.4836], ["O", "1b", 0.5, 0.5, 0.0656], ["O", "2c", 0.5, 0, 0.5388]], "relaxed_in": "vdW-DF2", "starting_structure": "a measured one from the Crystallography Open Database", "before_relaxation": {"space_group": "P4mm", "cell": {"a": 3.99, "c": 4.023}, "sites": [["Ba", "1a", 0, 0, 0], ["Ti", "1b", 0.5, 0.5, 0.478], ["O", "1b", 0.5, 0.5, 0.021], ["O", "2c", 0.5, 0, 0.512]]}}, "measured": ["Measured at 298 K: a = 3.990 Å and c = 4.023 Å (Aimi et al., Journal of the Ceramic Society of Japan, 2020; COD 1559964). The relaxed volume is 10.8% larger. In the measured cell, the relaxed fractional coordinates put every atom within 0.10 Å of its measured place."], "notes_on_the_results": {"notes": ["Relaxed BaTiO₃: space group P4mm, 5 atoms in the primitive cell, 14.19 Å³ per atom, 5.46 g/cm³", "Neighbours: Ba has 12 O (4 at 2.85, 4 at 2.87 and 4 at 3.10 Å) [BaO₁₂ cuboctahedron]. Ti has 6 O (1 at 1.82, 4 at 2.03 and 1 at 2.54 Å) [TiO₆ octahedron, uneven bonds, angles 83 to 97°]. O1 has 2 Ti at 1.82 and 2.54 Å (180° apart) and 4 Ba at 2.87 Å. O2 has 2 Ti at 2.03 Å (166° apart) and 4 Ba (2 at 2.85 and 2 at 3.10 Å). The shortest Ba–Ti distance is 3.55 Å.", "Formation energy: −3.444 eV per atom, from bcc Ba (space group Im-3m), hcp Ti (space group P6_3/mmc) and O₂ molecules.", "Magnetism: no moments survive from a start with parallel spins.", "Band gap (vdW-DF2): 1.76 eV, indirect, from A to Γ. The least direct gap is 2.35 eV, at Γ."]}, "run_times": {"this_calculation": ["VASP, vdW-DF2 single point, 2 runs (5 atoms): 33 s (5×5×5 k-mesh, spin-polarised, light settings) and 36 s (288 k-points) on 16 vCPUs (Intel Xeon).", "The learned potential PET-OMat, finite-difference Hessian to precondition DFT's relaxation (5 atoms): 9 s on 4 vCPUs (AMD EPYC).", "VASP, vdW-DF2 relaxation (5 atoms, 5×5×5 k-mesh, 6 steps): 44 s on 16 vCPUs (AMD EPYC).", "VASP, vdW-DF2 single point with band energies (5 atoms, 128 k-points, bands at 109 k-points): 25 s on 16 vCPUs (AMD EPYC).", "Together these used 37 vCPU-minutes."]}}